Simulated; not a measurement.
{"formula": "Pd3Au2In2", "space_group": "R-3m", "property": "Bader charges", "method": {"name": "r²SCAN, with Bader's analysis of the density", "program": "our DFT code", "known_error": "In our tests on over 100 crystals, our DFT code's and VASP's mean charges of an element differed by 0.01 e in the median, and by about 0.3 e at most, in perchlorates, where our DFT code's match a calculation with all the electrons."}, "notes": ["Sites are numbered by element in the order of the structure's list, and are given only where an element's atoms differ by 0.05 e or more.", "A Bader charge is not an oxidation state: in a salt it's usually smaller, and in an alloy it also counts how the atoms share the space.", "Our own script averages the atoms' charges, and gives any maximum of the density on a bond between two like atoms of a non-metal or metalloid to those atoms.", "Electrons between the atoms, as in an electride, count as an atom's unless the density has a maximum there.", "The values leave out spin–orbit coupling."], "values": {"mean_charges_e": {"Pd": -0.3, "Au": -0.38, "In": 0.82}, "charges_of_unlike_sites_e": {"Pd1": -0.21, "Pd2": -0.34}, "mean_basin_volumes_Å3": {"Pd": 16.8, "Au": 20.3, "In": 15.8}}, "structure": {"cell": {"a": 4.558, "c": 20.421}, "sites": [["Pd", "3a", 0, 0, 0], ["Pd", "6c", 0, 0, 0.2742], ["Au", "6c", 0, 0, 0.1363], ["In", "6c", 0, 0, 0.409]], "relaxed_in": "r²SCAN", "starting_structure": "a calculated one from the Alexandria database"}, "ground_state": {"method": "r²SCAN", "program": "our DFT code", "energy_above_hull_meV_per_atom": 67, "magnetic_order": "none"}, "run_times": {"this_property": ["Our DFT code, r²SCAN single point with Bader charges (7 atoms, 864 k-points): 21 s on 4 vCPUs (AMD EPYC)."]}}